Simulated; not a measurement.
{"formula": "MgCdS2", "space_group": "P1", "property": "spin–orbit splittings at the band edges", "method": {"name": "r²SCAN with spin–orbit coupling", "program": "dft", "known_error": "In our tests on 11 semiconductors with no atom heavier than tellurium, r²SCAN's split-off energies were typically 5% under the measured ones (in Carrier and Wei, arXiv:cond-mat/0403409), while its gaps are usually too narrow, and its spin splittings have had only one test against measurement (Sakano et al., arXiv:1205.3005)."}, "notes": ["The bands, and so the gap, were made self-consistent with spin–orbit coupling, with no atom moved.", "Coordinates of k are in the reciprocal axes of the conventional cell.", "The remaining notes are on the crystal's structure and ground state.", "The gap in r²SCAN is typically 20 to 30% too narrow, by our tests."], "caution": "The crystal's structure or ground state is in some doubt; see the notes after the results.", "values": {"r²SCAN_gap_without_the_coupling_eV": 2.45, "r²SCAN_gap_with_the_coupling_eV": 2.44, "valence_top_at": "near k = (0, 0.08, 0)", "conduction_bottom_at": "Γ", "valence_spin_splitting_meV": 15, "valence_spin_splitting_coefficient_α_eV_Å": 0.15, "conduction_spin_splitting_meV": 0, "conduction_spin_splitting_coefficient_α_eV_Å": "under 0.05"}, "structure": {"cell": {"a": 3.89, "b": 6.498, "c": 7.406, "alpha": 90.16, "beta": 90.42, "gamma": 97.94}, "sites": [["Mg", "1a", 0, 0, 0], ["Mg", "1a", 0.2773, 0.5836, 0.7134], ["Cd", "1a", 0.5243, 0.5, 0.1691], ["Cd", "1a", 0.7722, 0.0801, 0.4673], ["S", "1a", 0.3329, 0.3375, 0.4705], ["S", "1a", 0.4914, 0.89, 0.1825], ["S", "1a", 0.8361, 0.8197, 0.7114], ["S", "1a", 0.9968, 0.3752, 0.9681]], "relaxed_in": "r²SCAN", "starting_structure": "a calculated one from the Alexandria database"}, "ground_state": {"method": "r²SCAN", "program": "dft", "energy_above_hull_meV_per_atom": 84, "magnetic_order": "none"}, "notes_on_the_results": {"notes": ["Without the coupling, neither edge is a threefold level that lies clear of the other bands, so no split-off energy is given.", "Spins at the valence edge: the band's two branches lie 15 meV apart. The edge lies 0.081 Å⁻¹ from Γ, where time reversal makes them meet, and 5.2 meV higher than the band there. Near Γ they part by 2αk, with a linear coefficient α of 0.15 eV Å roughly along [2 1 0], 0.05 roughly along [3 −2 −2], and next to nothing at right angles to both. The spins keep mostly to one axis, roughly along [0 1 0]. Their component along it makes up 91% of their squared length, with each direction of k weighted by its splitting squared. Rashba's pattern makes up 37% of the spins' squared length, with the same weights.", "Spins at the conduction edge: the band's two branches lie within 1 meV of each other. Near Γ they have no splitting that is linear in k, or one with a coefficient under 0.05 eV Å. The fit gives about 0.029, which is too small to be resolved here.", "The remaining notes are on the crystal's structure and ground state.", "Another structure of this formula, one built by analogy in space group P-4m2, lies 66 meV per atom below the crystal."]}, "run_times": {"this_property": ["r²SCAN+SOC single point with band energies (8 atoms, 60 k-points, with a search for the band edges over many further k-points): 27 s on 16 vCPUs (AMD EPYC)."]}}